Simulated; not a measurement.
{"formula": "Sc(IO3)3", "space_group": "R-3", "property": "orbital make-up of the electronic states", "method": {"name": "r²SCAN+rVV10, with Löwdin's projections of the states", "program": "our DFT code", "known_error": "In our tests on 61 crystals, our DFT code and VASP agreed within 0.05 eV on a centre and 1 point on a share nine times in ten, but another choice of orbitals often changes a share by 10 to 60% of itself, and typically moves a centre by 0.1 eV, or by 0.3 for an early metal's d and 0.7 for a metal's p."}, "notes": ["Our DFT code projects the states on free atoms' orbitals, made orthogonal by Löwdin's method, and our own script averages over energy, so counts and shares are approximate.", "A shell's centre is the mean energy of the middle 80% of its filled states, over all its element's atoms, and its marks are the means around their 10% and 90% points. Its count includes its share of the bonds, so a formally empty shell has one too.", "What a shell has below the lowest energy that is counted, as in the 2s bands of N, O and F, is left out, so its count can be short.", "Energies are from the valence-band top, and states are counted down to −12 eV. A shell may have gaps between its marks, so its centre is a mean and needn't be a level. Weight in a distant band can pull a mark far out, and the centre too.", "The shares of the highest filled and the lowest empty state are means over any states that are degenerate with them. Those within 0.3 eV can differ, since a flatter band nearby can outweigh that state.", "The rest of the states lies in shells that aren't named, such as most elements' outer s, or in no orbital, as between the atoms. Most metals' empty p shells aren't projected on, so their neighbours' counts and shares take in part of that weight.", "The d shell of Sc is wide enough to take in part of the neighbours' states, so its weight in the filled states can be too high.", "These states are calculated without spin–orbit coupling, which would split I 5p.", "The remaining notes are on the crystal's structure and ground state.", "The gap in r²SCAN+rVV10 is typically 20 to 30% too narrow, by our tests."], "structure": {"cell": {"a": 9.724, "c": 13.904}, "sites": [["Sc", "6c", 0, 0, 0.1752], ["I", "18f", 0.0043, 0.296, 0.5816], ["O", "18f", 0.0247, 0.7558, 0.5456], ["O", "18f", 0.0267, 0.1835, 0.2669], ["O", "18f", 0.0363, 0.195, 0.9073]], "relaxed_in": "r²SCAN+rVV10", "starting_structure": "a measured one from the Crystallography Open Database"}, "values": {"filled_shells": {"Sc 3d": {"electrons_per_atom": 1.1, "centre_eV": -2.82, "lower_mark_eV": -6.3, "upper_mark_eV": -0.7}, "I 5p": {"electrons_per_atom": 2.2, "centre_eV": -4.82, "lower_mark_eV": -6.7, "upper_mark_eV": -2.1}, "O 2p": {"electrons_per_atom": 4.9, "centre_eV": -2.04, "lower_mark_eV": -5.4, "upper_mark_eV": -0.4}}, "shares_within_0.3_eV_of_the_valence_band_top_percent": {"O 2p": 88, "I 5p": 4, "Sc 3d": 1, "the rest": 7}, "shares_within_0.3_eV_of_the_conduction_band_bottom_percent": {"I 5p": 50, "O 2p": 23, "Sc 3d": 13, "the rest": 14}, "shares_of_the_highest_filled_state_percent": {"O 2p": 87, "I 5p": 4, "Sc 3d": 1, "the rest": 8}, "shares_of_the_lowest_empty_state_percent": {"I 5p": 57, "O 2p": 26, "Sc 3d": 2, "the rest": 16}}, "ground_state": {"method": "r²SCAN+rVV10", "program": "our DFT code", "energy_above_hull_meV_per_atom": 0, "magnetic_order": "none"}, "run_times": {"this_property": ["Our DFT code, r²SCAN+rVV10 single point with density of states (26 atoms, 4×4×4 k-mesh, 8×8×8 k-mesh for the density of states): 45 s on 16 vCPUs (AMD EPYC)."]}}